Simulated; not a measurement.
{"formula": "Mn3FeAl4", "space_group": "P4/mmm", "property": "magnetic moments under pressure", "method": {"name": "r²SCAN, from cells of slightly less and more volume with the shape and atoms relaxed, at 0 K", "program": "dft", "known_error": "In our tests of r²SCAN on three strongly magnetic metals, the net moment's fall with pressure was within 12% of the measured one in two of them, but three times too small in YFe₂, and in 29 crystals whose d ln m/d ln V was 1 or more, another meta-GGA found no magnetic order in half, and typically differed by a factor of two in the rest."}, "notes": ["r²SCAN can give V, Cr or Mn moments that are too large, or that the real metal lacks, and may then make it far too soft. In one test, on ten metals in which a third or more of the atoms were of those elements and had at least 1 μB, three bulk moduli were 24 to 43% below the measured ones, and the rest within 18%.", "The remaining notes are on the crystal's structure and ground state.", "r²SCAN puts the magnetic metals Cr, Fe and Co too low in energy beside many of their compounds, so one that has been made can seem unstable, most of all where that element is among its competing phases.", "r²SCAN can give a metal moments that are too large, or that the real one lacks, and can choose the wrong order.", "r²SCAN's large moments on Mn made several metals' volumes over 5% too large in our tests."], "structure": {"cell": {"a": 2.754, "c": 14.367}, "sites": [["Mn", "1a", 0, 0, 0], ["Mn", "2g", 0, 0, 0.2523], ["Fe", "1b", 0, 0, 0.5], ["Al", "2h", 0.5, 0.5, 0.1263], ["Al", "2h", 0.5, 0.5, 0.3776]], "relaxed_in": "r²SCAN", "starting_structure": "a calculated one from the Alexandria database"}, "values": {"log_moment_slope_with_log_volume": 1.02, "hydrostatic_bulk_modulus_GPa": 105}, "ground_state": {"method": "r²SCAN", "program": "dft", "energy_above_hull_meV_per_atom": 14, "magnetic_order": "ferrimagnetic"}, "notes_on_the_results": {"notes": ["With 2% less and more volume (steps of 0.02 in ln V), and the shape and atoms relaxed, in the same magnetic order, the pressure changes by +2.16 and −2.05 GPa, which is a bulk modulus of 105 GPa. Each 1% of volume changes a by 0.25% and c by 0.50%.", "The integral of the spin density's size, which is 1.65 μB per atom, changes by −2.12% when squeezed and by +1.95% when stretched, so d ln m/d ln V is 1.02. The net moment changes by −0.024 and +0.012 μB per formula unit."]}, "run_times": {"this_property": ["r²SCAN relaxation in a fixed cell, 7 runs (8 atoms, 784 k-points, spin-polarised): from 9 s (2 steps) to 23 s (4 steps) on 16 vCPUs (AMD EPYC), summing to 1.8 min."]}}